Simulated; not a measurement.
{"formula": "Ni2ZnAl2", "space_group": "P-3m1", "property": "plasma frequency and Fermi velocity", "method": {"name": "r²SCAN", "program": "The DFT code and BoltzTraP2 26.3.1", "known_error": "In our tests on 28 metals, its plasma frequencies missed the measured ones by 13% in the median and were mostly too high, most of all in the magnets Fe and FeSn, at 1.7 and 2.6 times the measured."}, "notes": ["BoltzTraP2 interpolated the bands from 366 irreducible k-points. The sums over the Fermi surface are at 300 K, without spin–orbit coupling. The plasma frequency is Drude's, unscreened. All electrons are taken to have one mean free path λ, which isn't calculated. Correlations that make electrons heavier are left out."], "structure": {"cell": {"a": 4.001, "c": 4.873}, "sites": [["Ni", "2d", "1/3", "2/3", 0.1518], ["Zn", "1a", 0, 0, 0], ["Al", "2d", "1/3", "2/3", 0.6521]], "relaxed_in": "r²SCAN", "starting_structure": "a calculated one from the Alexandria database"}, "values": {"plasma_frequency_eV": 6.11, "rms_fermi_velocity_1e5_m_per_s": 7.1, "resistivity_times_mean_free_path_1e-16_ohm_m2": 9.57, "lowest_plasma_frequency_eV": 5.39, "highest_plasma_frequency_eV": 6.44, "resistivity_times_mean_free_path_along_best_axis_1e-16_ohm_m2": 8.59, "resistivity_times_mean_free_path_along_worst_axis_1e-16_ohm_m2": 12.4}, "ground_state": {"method": "r²SCAN", "program": "dft", "energy_above_hull_meV_per_atom": 99, "magnetic_order": "none"}, "notes_on_the_results": {"notes": ["The plasma frequency is 6.44 eV in the ab plane and 5.39 along c, with a root mean square of 6.11. On their own k-mesh, these sums have 0.38 states per eV and atom at the Fermi level.", "The resistivity times λ is 8.59 × 10⁻¹⁶ Ω m² in the ab plane and 12.4 along c, with a harmonic mean of 9.57."]}, "run_times": {"this_property": ["r²SCAN single point with band energies, 3 runs (5 atoms, 800 k-points): from 9 s (bands at 131 k-points) to 27 s (bands at 320 k-points) on 4 vCPUs (Intel Xeon), summing to 50 s.", "BoltzTraP2, band interpolation and Boltzmann transport, 2 runs (5 atoms, 4 bands): 8 s (131 irreducible k-points) and 9 s (366 irreducible k-points) on 4 vCPUs (AMD EPYC).", "Together these used 4.5 vCPU-minutes."]}}